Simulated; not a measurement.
{"formula": "Cu2BeSnSe4", "space_group": "I-4", "property": "elastic stiffness", "method": {"name": "r²SCAN, from the stresses under strains of about 1% with the atoms relaxed, at 0 K", "program": "dft", "known_error": "In our tests of r²SCAN on semiconductors and insulators without moments, the bulk modulus was typically 6% from the measured one (167 crystals), and the shear modulus 4%, mostly too high (57)."}, "notes": ["The constants are the independent ones, in Voigt's notation, with x along a and y in the plane of a and b.", "The first three moduli are a polycrystal's, as Hill's means of Reuss's and Voigt's bounds, and they give the sound speeds and the Debye temperature. The hydrostatic bulk modulus is a single crystal's, in the limit of zero pressure. The minimum conductivity is Cahill's estimate of what vibrations alone would carry in the same solid fully disordered, at high temperature, and isn't the crystal's.", "An elastically stable crystal can still have unstable vibrations.", "The values leave out spin–orbit coupling.", "The remaining notes are on the crystal's structure and ground state.", "r²SCAN puts Cu's and Ag's filled d levels too high, so such a compound's gap is typically 0.6 to 1.1 eV too narrow, and can close."], "structure": {"cell": {"a": 5.593, "c": 11.016}, "sites": [["Cu", "2a", 0, 0, 0], ["Cu", "2c", 0, 0.5, 0.25], ["Be", "2b", 0, 0, 0.5], ["Sn", "2d", 0, 0.5, 0.75], ["Se", "8g", 0.224, 0.2507, 0.3871]], "relaxed_in": "r²SCAN", "starting_structure": "a calculated one, made by putting other elements into a structure from the Materials Project or the Crystallography Open Database and relaxing it with the learned potential PET-OMat"}, "values": {"bulk_modulus_GPa": 67.9, "shear_modulus_GPa": 31.3, "young_modulus_GPa": 81.4, "poisson_ratio": 0.3, "elastically_stable": true, "elastic_constants_GPa": {"C11": 95.1, "C12": 54.4, "C13": 54.5, "C33": 94.3, "C44": 41.9, "C66": 42.4, "C16": 0.6}, "density_g_per_cm3": 5.5, "hydrostatic_bulk_modulus_GPa": 67.9, "bulk_modulus_bounds_GPa": [67.9, 67.9], "shear_modulus_bounds_GPa": [29.3, 33.3], "universal_anisotropy_index": 0.68, "bulk_over_shear_modulus": 2.17, "young_moduli_along_x_y_z_GPa": [55.3, 55.3, 54.6], "linear_compressibilities_along_x_y_z_per_TPa": [4.88, 4.88, 4.96], "longitudinal_sound_speed_km_per_s": 4.47, "transverse_sound_speed_km_per_s": 2.39, "mean_sound_speed_km_per_s": 2.67, "debye_temperature_K": 285, "minimum_lattice_thermal_conductivity_W_per_m_K": 0.66}, "ground_state": {"method": "r²SCAN", "program": "dft", "energy_above_hull_meV_per_atom": 18, "magnetic_order": "none"}, "run_times": {"this_property": ["r²SCAN relaxation in a fixed cell for the elastic constants, 4 runs (8 atoms, 12×12×12 k-mesh): from 3.4 min (5 steps) to 8.1 min (7 steps) on 16 vCPUs (AMD EPYC), summing to 21 min."]}}